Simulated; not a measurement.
{"formula": "Sc5InGa6", "space_group": "Immm", "property": "orbital make-up of the electronic states", "method": {"name": "r²SCAN, with Löwdin's projections of the states", "program": "our DFT code", "known_error": "In our tests on 61 crystals, our DFT code and VASP agreed within 0.05 eV on a centre and 1 point on a share nine times in ten, but another choice of orbitals often changes a share by 10 to 60% of itself, and typically moves a centre by 0.1 eV, or by 0.3 for an early metal's d and 0.7 for a metal's p."}, "notes": ["Our DFT code projects the states on free atoms' orbitals, made orthogonal by Löwdin's method, and our own script averages over energy, so counts and shares are approximate.", "A shell's centre is the mean energy of the middle 80% of its filled states, over all its element's atoms, and its marks are the means around their 10% and 90% points. Its count includes its share of the bonds, so a formally empty shell has one too.", "Energies are from the Fermi level, and states are counted down to −17 eV. A shell may have gaps between its marks, so its centre is a mean and needn't be a level. Weight in a distant band can pull a mark far out, and the centre too.", "Densities of states are of both spins, and are converged to about 5%, except beside narrow peaks and in dips. Those at the Fermi level are averaged over about 0.1 eV, so beside a steep edge they take in its tail.", "The rest of the states lies in shells that aren't named, such as most elements' outer s, or in no orbital, as between the atoms. Most metals' empty p shells aren't projected on, so their neighbours' counts and shares take in part of that weight.", "The d shell of Sc is wide enough to take in part of the neighbours' states, so its weight in the filled states and at the Fermi level can be too high.", "These states are calculated without spin–orbit coupling, which would split In 5p."], "caution": "The crystal's structure or ground state is in some doubt; see the notes after the results.", "structure": {"cell": {"a": 4.293, "b": 8.099, "c": 13.037}, "sites": [["Sc", "2a", 0, 0, 0], ["Sc", "4i", 0, 0, 0.3485], ["Sc", "4j", 0.5, 0, 0.1689], ["In", "2d", 0.5, 0, 0.5], ["Ga", "4h", 0, 0.2629, 0.5], ["Ga", "8l", 0, 0.2426, 0.1757]], "relaxed_in": "r²SCAN", "starting_structure": "a calculated one from the Alexandria database"}, "values": {"filled_shells": {"Sc 3d": {"electrons_per_atom": 1.9, "centre_eV": -1.76, "lower_mark_eV": -5.6, "upper_mark_eV": -0.3}, "In 5s": {"electrons_per_atom": 1.1, "centre_eV": -5.45, "lower_mark_eV": -9.2, "upper_mark_eV": -0.9}, "In 5p": {"electrons_per_atom": 1.9, "centre_eV": -3.96, "lower_mark_eV": -8.1, "upper_mark_eV": -1.1}, "Ga 4s": {"electrons_per_atom": 1.2, "centre_eV": -6.34, "lower_mark_eV": -8.8, "upper_mark_eV": -2.8}, "Ga 4p": {"electrons_per_atom": 2.3, "centre_eV": -2.7, "lower_mark_eV": -6.9, "upper_mark_eV": -0.7}}, "states_at_the_fermi_level_per_eV_per_atom": 0.42, "mean_states_per_eV_per_atom_in_ranges_from_the_fermi_level": {"−1.5 to 0 eV": 0.56, "−0.3 to 0 eV": 0.5, "0 to 0.3 eV": 0.49, "0 to 1.5 eV": 0.59}, "shares_at_the_fermi_level_percent": {"Sc 3d": 59, "Ga 4p": 28, "Ga 4s": 4, "In 5p": 3, "In 5s": 2, "the rest": 4}, "states_at_the_fermi_level_per_eV_per_atom_of_its_element": {"Sc 3d": 0.6, "In 5s": 0.12, "In 5p": 0.14, "Ga 4s": 0.035, "Ga 4p": 0.23}}, "ground_state": {"method": "r²SCAN", "program": "our DFT code", "energy_above_hull_meV_per_atom": 110, "magnetic_order": "antiferromagnetic", "kind_of_order_is_decided_in_this_method": false}, "notes_on_the_results": {"notes": ["Within 1.5 eV of the Fermi level the density of states, per eV and atom and averaged over about 0.1 eV, is highest (0.75) at +0.90 eV. Within 1.5 eV of the Fermi level it is lowest (0.42) at +0.05 eV.", "The remaining notes are on the crystal's structure and ground state.", "The magnetic order is undecided, since the lowest states are too close to rank with confidence. DFT often gives a metal weak moments that the real one lacks, so this one's may not be real."]}, "run_times": {"this_property": ["Our DFT code, r²SCAN single point with density of states (24 atoms, 9×9×9 k-mesh, 16×16×16 k-mesh for the density of states, spin-polarised): 40 min on 16 vCPUs (Intel Xeon)."]}}